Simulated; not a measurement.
{"property": "capture of carriers at a defect's level", "host": "cubic BN", "formula": "BN", "space_group": "F-43m", "defect": "Cr on a site of B", "symbol": "Cr_B", "level": "(-1/-2)", "series": ["Capture at the levels of Cr_B in cubic BN", "Capture at the (-1/-2) level of Cr_B in cubic BN, alone and with a neighbouring defect", "Capture at the (-1/-2) level of defects on a site of B in cubic BN", "Capture at the (-1/-2) level of Cr on a cation's site, in several hosts"], "method": "Every value is calculated by DFT, and not measured, in our plane-wave PAW DFT code. Each is under its method's name: the screened hybrid HSE06; DD-r²SCAN, which is r²SCAN with a share of 1/ε∞ = 0.224 of unscreened exact exchange; the middle-range hybrid HISS; or plain r²SCAN, whose gap is too narrow. The cell has 216 sites, on r²SCAN's lattice, with one mean-value k-point and smooth cutoffs centred on 480 eV (HSE06 and HISS) and 510 eV (DD-r²SCAN and r²SCAN). Each charge's start came from a search of many sites, shapes and spins in r²SCAN and HSE06. HSE06 relaxed those starts. To find two states that a downhill path joins, one charge's structure is then given the other charge and relaxed. Each method relaxed both states at those spins, and followed each along the line through the minima, with closed shells kept unpolarised. Lower electronic states were searched for at both minima's structures, and not at the other points. The points take a looser SCF tolerance than the default, which moved a test's energy by under 0.2 meV. Where the carrier leaves its orbital on the defect, the difference of the two curves is extended as a straight line. Levels have Kumagai and Oba's correction (Phys. Rev. B 89, 195205), and count from that method's own band edges. The ions beyond the cell are added, as a second vibration that a point charge displaces, to the relaxation energies, Huang–Rhys factors, light, barriers and cross-sections. Cross-sections follow Alkauskas, Yan and Van de Walle (Phys. Rev. B 90, 075202), on each method's anharmonic curves. All take HSE06's electron–phonon coupling with the bands within 26 meV of the edge, uncorrected for the cell's charge, and a point charge's Sommerfeld factor at HSE06's harmonic mean mass. That analysis is by our own code. There is no spin–orbit coupling, dispersion term, vibrational entropy or narrowing of the gap by vibrations.", "lab_check": {"result": "This kind missed most of the marks that were set before it was compared with measurements. Only its levels passed. The figures are HSE06's, mostly for Si, Ge and GaN, and no gate oxide or silicon nitride was checked.", "levels": "Passed in HSE06 and DD-r²SCAN, and missed in the other two. 55 of 57 were found, and missed by 0.13 eV on average (10% of the gap), and by up to 0.67. DD-r²SCAN's missed by 0.13, HISS's by 0.18 and r²SCAN's by 0.28. Differences within a host missed by 0.14 eV, which is 90% of their mean size, though those over 0.2 eV had the right sign in 93% of pairs. The only three in oxides (Ga₂O₃ and ZnO) were all about 0.4 eV too shallow (34 to 71% of their depth). HSE06's gaps of GaN and AlN are 8% too narrow, and the other hybrids' 5 to 16% too wide. Oxides' gaps may be further off.", "relaxation_energies": "Missed. 20 were too large by 0.17 eV on average (53% of the measured mean), as an offset and not a factor, and the other hybrids' were larger still. In GaN about 0.07 eV of that comes from how the measured ones are defined. Changes within a host were good to 28%, and those over 0.1 eV had the right sign in 96% of pairs. Ten phonon energies were 37% too low, largely as they leave out the ions beyond the cell.", "light": "Missed. All 16 energies were too low, by 0.45 eV on average (17%; DD-r²SCAN's missed by 12% and HISS's by 11%) and by up to 1.3 in ZnO, though changes over 0.2 eV within a host all had the right sign. Ten widths in GaN were within 11% on average, but their order was unreliable.", "cross_sections": "Missed badly. 30 of 44 got a value. The 16 that release under three times their relaxation energy were off by a median factor of 10, and by up to 10⁵. The other 14 were off by a median factor of about 6,000, and by up to 10¹⁰ or more, nearly all too low, as were all 7 at attractive centres.", "barriers": "Missed. The cross-sections' own had a value for only 11, which missed by 0.02 eV on average, or as much as their size. Of the 16 classical barriers on the curves, 8 were under 0.1 eV, and the rest were 0.12 to 2.3 eV. So a high barrier or a small cross-section here doesn't show that the real capture is slow."}, "known_error": "A random sample, of 69 levels of 25 defects, was repeated in HSE06 in a cell about twice as large, at one k-point. In gaps over 2 eV the levels moved by 0.3% of the gap on average, the relaxation energies by 1.5% of their mean and the barriers by 5% of theirs. In narrower gaps those were 1.3%, 7% and 27%, the last mostly in a few cases. Cross-sections typically moved under twofold, but at worst by over 10⁵ (in Ge). By the later, fuller set of those repeats, about one in nine distances between the minima, and one in seven Huang–Rhys factors, moved by 10% or more. Searching 26 crossings in all coordinates changed their barriers by about 20% of their mean, and lowered 5 by over 0.1 eV. In a small cell, VASP's HSE06 repeated 172 sums of the two relaxation energies to 0.3% of their mean in the wider gaps, and to 0.5% in the narrower. In one more it ended in another electronic state, and was 55% higher. A barrier that rests on an extended curve is rough. Searching 47 defects again, with three times the random moves, found a state that was over 0.1 eV lower at 5 of their 154 stable charges (3%), all in oxides.", "definitions": "Q is the mass-weighted distance along the straight line from the higher charge's minimum (x = 0) to the lower's (x = 1). A charge's relaxation energy is its energy at the other's structure above its own minimum. Its phonon energy is from the cell's curvature along Q about that minimum, and its Huang–Rhys factor counts the phonons in its relaxation. A barrier on the curves is the least classical energy at which the two states meet, with the carrier at its band's edge. Tunnelling or a crossing off the line can make a real activation energy far lower, and a repulsive centre's field adds to it. Marcus's is (released − λ)²/4λ, for the mean relaxation energy λ, where the two are within twofold. A capture is inverted if it releases more than the final charge's relaxation energy. Light's energies are vertical ones, between the level and that band's edge. They're given where they lie in the gap and both charges keep the carrier on the defect, and don't show that it glows. A width is at half height, for a Gaussian. It takes one vibration along the line for all those in the cell, and so is narrower than they would give wherever soft and stiff ones both take part. A cross-section is for direct capture by many phonons alone, into one final structure, and is the coefficient over √(3kT/m), with the density-of-states mass. It leaves out capture through excited or hydrogen-like states, other vibrations, Auger capture and light, so a real one can be far larger. The carrier is taken to be in its band, though many oxides trap holes by themselves. A host's atom between the sites, with an empty site beside it, has sometimes just swung aside by about 1 Å, with its bonds whole. A small v is a vacancy.", "notes_with_values_in_HSE06_unless_they_name_another_method": ["Some of these results are doubtful; see the notes after them."], "band_gap_eV": {"HSE06": 5.79, "DD-r²SCAN": 6.68, "HISS": 6.65, "r²SCAN": 5.0}, "level_above_valence_band_eV": {"HSE06": 5.68, "DD-r²SCAN": 6.18, "HISS": 6.36, "r²SCAN": 4.99}, "distance_between_the_minima_u½Å": {"HSE06": 0.46, "DD-r²SCAN": 0.47, "HISS": 0.47, "r²SCAN": 0.44}, "longest_move_of_an_atom_Å": {"HSE06": 0.05, "DD-r²SCAN": 0.07, "HISS": 0.05, "r²SCAN": 0.07}, "part_of_each_relaxation_energy_from_ions_beyond_the_cell_eV": 0.15, "states": [{"charge": -1, "net_spin_μB": 4, "structure_in_HSE06": "One Cr lies on a 4-fold site of B, with 4 N at 1.85 to 1.86 Å.", "relaxation_energy_eV": {"HSE06": 0.43, "DD-r²SCAN": 0.45, "HISS": 0.47, "r²SCAN": 0.39}, "phonon_energy_meV": {"HSE06": 104, "DD-r²SCAN": 108, "HISS": 111, "r²SCAN": 101}, "Huang_Rhys_factor": {"HSE06": 3.6, "DD-r²SCAN": 3.7, "HISS": 3.8, "r²SCAN": 3.3}}, {"charge": -2, "net_spin_μB": 5, "structure_in_HSE06": "One Cr lies on a 4-fold site of B, with 4 N at 1.88 Å.", "relaxation_energy_eV": {"HSE06": 0.42, "DD-r²SCAN": 0.44, "HISS": 0.47, "r²SCAN": 0.37}, "phonon_energy_meV": {"HSE06": 103, "DD-r²SCAN": 105, "HISS": 110, "r²SCAN": 98}, "Huang_Rhys_factor": {"HSE06": 3.6, "DD-r²SCAN": 3.7, "HISS": 3.8, "r²SCAN": 3.2}}], "electron_capture": {"reaction": "Cr_B(-1) + e⁻ → Cr_B(-2)", "centre": "repulsive", "energy_released_eV": {"HSE06": 0.11, "DD-r²SCAN": 0.5, "HISS": 0.29, "r²SCAN": 0.01}, "barrier_on_the_curves_eV": {"HSE06": 0.06, "DD-r²SCAN": 0.0, "HISS": 0.02, "r²SCAN": 0.09}, "Marcus's_barrier_eV": {"HSE06": 0.06, "DD-r²SCAN": 0.0, "HISS": 0.02, "r²SCAN": 0.09}, "emitted_light_eV": {"DD-r²SCAN": 0.06}, "absorbed_light_that_frees_the_carrier_eV": {"HSE06": 0.54, "DD-r²SCAN": 0.95, "HISS": 0.76, "r²SCAN": 0.39}, "doubts_on_the_cross_section": "The coupling was taken at a minimum beyond the stretch over which the curves follow one orbital, so it may be another orbital's. The coupling is that of one of several orbitals of nearly the same energy, so the carrier's own may differ.", "direct_multiphonon_cross_section_at_300_K_cm²": {"HSE06": 3.2e-18, "DD-r²SCAN": 1.4e-17, "HISS": 8.2e-18, "r²SCAN": 1.1e-18}, "its_range_among_the_hybrids_in_decades": 0.6, "in_HSE06": {"coupling_eV_per_u½Å": 0.16, "coupling_taken_at": "Cr_B(-2)", "Sommerfeld_factor_at_300_K": 0.002, "coefficient_at_300_K_cm³_per_s": 5.9e-11, "cross_section_cm²": {"150 K": 5.1e-19, "450 K": 7.3e-18}, "its_activation_energy_near_300_K_eV": 0.06}}, "hole_capture": {"reaction": "Cr_B(-2) + h⁺ → Cr_B(-1)", "centre": "attractive", "energy_released_eV": {"HSE06": 5.68, "DD-r²SCAN": 6.18, "HISS": 6.36, "r²SCAN": 4.99}, "barrier_rests_on_an_extended_curve_in": "HSE06, DD-r²SCAN, HISS and r²SCAN", "barrier_on_the_curves_eV": {"HSE06": "over 2.5", "DD-r²SCAN": "over 2.5", "HISS": "over 2.5", "r²SCAN": "over 2.5"}, "Marcus's_barrier_eV": {"HSE06": "over 2.5", "DD-r²SCAN": "over 2.5", "HISS": "over 2.5", "r²SCAN": "over 2.5"}, "emitted_light_eV": {"HSE06": 5.25, "DD-r²SCAN": 5.73, "HISS": 5.89, "r²SCAN": 4.6}, "its_width_at_0_K_eV": {"DD-r²SCAN": 0.56, "HISS": 0.58, "r²SCAN": 0.52}, "absorbed_light_that_frees_the_carrier_eV": {"DD-r²SCAN": 6.62}, "doubts_on_the_cross_section": "In HSE06 the capture releases over three times its relaxation energy, where one vibration gives far too little, and other routes usually take over. An attractive centre often captures much faster through its hydrogen-like states.", "direct_multiphonon_cross_section_at_300_K_cm²": {"HSE06": "under 1e-24", "DD-r²SCAN": "under 1e-24", "HISS": "under 1e-24", "r²SCAN": "under 1e-24"}, "in_HSE06": {"coupling_eV_per_u½Å": 0.015, "coupling_taken_at": "Cr_B(-1)", "Sommerfeld_factor_at_300_K": 33.0}}, "agreement_between_methods": {"the_level_lies": {"in the gap's upper half": "HSE06, DD-r²SCAN, HISS and r²SCAN"}, "the_lower_barrier_on_the_curves_is": {"the electron's": "HSE06, DD-r²SCAN, HISS and r²SCAN"}, "the_electron's_capture_is": {"not inverted": "HSE06, HISS and r²SCAN", "inverted": "DD-r²SCAN"}, "the_hole's_capture_is": {"inverted": "HSE06, DD-r²SCAN, HISS and r²SCAN"}, "range_of_λ_among_the_hybrids_as_percent_of_its_mean": 10}, "atoms_in_HSE06": {"orbital_that_takes_the_carrier": "By Löwdin's projections at x = 0.5 and one k-point, which can make like atoms differ, it has 58% on Cr1 (mostly d), and 2% on the half of the atoms that is furthest from the defect.", "bonds_and_near_distances_that_change_most_Å_from_-1_to_-2": ["N1–Cr1 1.850 → 1.880", "N1–B5 1.511 → 1.482", "B4–N1 1.511 → 1.482", "B1–N2 1.511 → 1.482", "B2–N3 1.511 → 1.482", "B3–N2 1.508 → 1.481"], "columns": "atom | place at x = 0, in Å from the defect's middle | move to x = 1, in Å | moments at x = 0 and 1, in μB | Bader charges likewise", "nearest_atoms": ["Cr1 | 0.00 0.00 0.00 | 0.00 0.00 0.00 | 3.11 3.53 | 1.34 1.05", "N1 | 1.08 -1.04 -1.08 | 0.01 -0.05 -0.01 | 0.07 0.10 | -2.21 -2.29", "N2 | 1.09 1.04 1.08 | 0.00 0.04 0.00 | 0.08 0.10 | -2.22 -2.29", "N3 | -1.08 1.04 -1.09 | 0.00 0.04 0.00 | 0.08 0.10 | -2.21 -2.29", "N4 | -1.08 -1.05 1.08 | 0.00 -0.04 0.00 | 0.08 0.10 | -2.22 -2.29", "B1 | 0.04 1.82 1.84 | 0.00 0.00 -0.02 | 0.02 0.04 | 2.23 2.24", "B2 | -1.84 1.82 -0.04 | 0.02 0.00 0.00 | 0.02 0.04 | 2.23 2.24", "B3 | 1.84 1.82 0.03 | -0.02 0.00 0.00 | 0.03 0.04 | 2.24 2.24", "B4 | 1.84 -1.82 -0.04 | -0.02 0.00 0.00 | 0.03 0.04 | 2.24 2.24", "B5 | 0.04 -1.82 -1.84 | 0.00 0.00 0.02 | 0.03 0.04 | 2.24 2.24"]}, "curves_in_HSE06": {"columns": "x | Q in u½Å | the cell's energy in eV above its own minimum, of Cr_B(-1) | of Cr_B(-2). Brackets mark a point that the curve leaves out, as one charge's electrons are changing their state there or before it, and a dash one that wasn't obtained.", "points": ["-3.07 | -1.43 | 2.597 | –", "-2.25 | -1.04 | 1.398 | (2.561)", "-1.47 | -0.68 | 0.599 | (1.588)", "-0.71 | -0.33 | 0.139 | 0.777", "0.00 | 0.00 | 0.000 | 0.270", "0.25 | 0.12 | 0.018 | 0.152", "0.50 | 0.23 | 0.070 | 0.068", "0.75 | 0.35 | 0.158 | 0.017", "1.00 | 0.46 | (0.279) | 0.000", "1.72 | 0.80 | (0.732) | 0.141", "2.47 | 1.15 | – | 0.602", "3.24 | 1.51 | – | 1.401", "4.05 | 1.88 | – | 2.600"]}, "host_crystal": {"primitive_cell_Å": ["1.8049 -1.8049 0.0000", "-1.8049 0.0000 -1.8049", "1.8049 1.8049 0.0000"], "supercell_matrix": [[-3, 0, 3], [-3, 0, -3], [-3, -6, -3]], "nearest_image_Å": 10.8, "means_over_directions_in_r²SCAN": {"optical_permittivity": 4.46, "static_permittivity": 6.93, "mean_longitudinal_optical_phonon_meV": 161}, "masses_of_one_band_and_valley_in_HSE06": {"electron": {"density_of_states": 0.41, "harmonic_mean": 0.37}, "hole": {"density_of_states": 1.0, "harmonic_mean": 0.49}}}, "notes_on_the_results": {"notes_with_values_in_HSE06_unless_they_name_another_method": ["In HSE06 the carrier changes its orbital on the defect between the minima. The curves keep to one orbital, so barriers beyond that change are less sure."]}, "run_times": ["HSE06 relaxation and search for lower electronic states in our DFT code, 3 runs (216 atoms): 24 to 70 s each on one H100.", "HSE06 in our DFT code: both charges' relaxations, the points of both curves, and the searches for lower electronic states (216 atoms): 246 s on one H100.", "HSE06 relaxation of the perfect supercell, and band edges in the primitive cell, in our DFT code (216 atoms): 10 s on one H100.", "HSE06 electron–phonon couplings with the band edges in our DFT code (216 atoms): 118 s on one H100.", "DD-r²SCAN in our DFT code: both charges' relaxations, the points of both curves, and the searches for lower electronic states (216 atoms): 276 s on one H100.", "DD-r²SCAN relaxation of the perfect supercell, and band edges in the primitive cell, in our DFT code (216 atoms): 12 s on one H100.", "HISS in our DFT code: both charges' relaxations, the points of both curves, and the searches for lower electronic states (216 atoms): 261 s on one H100.", "HISS relaxation of the perfect supercell, and band edges in the primitive cell, in our DFT code (216 atoms): 22 s on one H100.", "r²SCAN in our DFT code: both charges' relaxations, the points of both curves, and the searches for lower electronic states (216 atoms): 848 s on 32 vCPUs (AMD EPYC 9755).", "r²SCAN relaxation of the perfect supercell, and band edges in the primitive cell, in our DFT code (216 atoms): 12 s on 32 vCPUs (AMD EPYC 9755)."]}